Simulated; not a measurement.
{"formula": "LaFe5Ga7", "space_group": "Imm2", "property": "relaxed structure and formation energy", "method": {"name": "r²SCAN", "program": "dft", "known_error": "On magnetic metals in our tests, it missed measured formation enthalpies by 0.08 eV per atom and volumes by 2% on average. Its competing phases and elements may have used any of our builds. Put on one zero, their energies agreed within 0.13 meV per atom in nine of ten, but about one magnetic run in fifty ended in another state."}, "notes": ["A learned potential took the relaxation's first steps, and DFT finished it. No distortion of lower symmetry was looked for, except any that an order of spins or orbitals brings, so the crystal may be unstable against one.", "The hull is built from a list of measured and predicted phases of these elements, in the same method. Most of those were relaxed by a learned potential and then loosely by DFT, which in a few left the potential's cell as it was.", "In our tests the cohesive energies of 22 transition metals missed by 0.4 eV per atom on average, and a compound carries its elements' errors in proportion.", "The states at the Fermi level are averaged over about 0.1 eV.", "A label such as Fe1 counts that element's sites, in the structure's order.", "The formation energy is relative to double hcp La, ferromagnetic bcc Fe and α-Ga.", "Our list of phases has no other structure of this formula, so none was compared.", "r²SCAN puts the magnetic metals Cr, Fe and Co too low in energy beside many of their compounds, so one that has been made can seem unstable, most of all where that element is among its competing phases. In our tests, the formation energies of CoSb, Co₂P, Zr₂Co, HfCo₂, FeGe, FeSi and Cr₃Si lay about 0.1 to 0.2 eV per atom above measured ones, but those of Pt's alloys with Cr or Fe (CrPt₃, FePt, FePt₃ and Fe₃Pt) lay about as far below.", "r²SCAN can give a metal moments that are too large, or that the real one lacks, and can choose the wrong order."], "structure": {"cell": {"a": 5.061, "b": 8.815, "c": 8.881}, "sites": [["La", "2a", 0, 0, 0], ["Fe", "2b", 0, 0.5, 0.2575], ["Fe", "8e", 0.25, 0.2487, 0.7521], ["Ga", "2a", 0, 0, 0.3424], ["Ga", "2a", 0, 0, 0.6653], ["Ga", "2b", 0, 0.5, 0.7382], ["Ga", "4d", 0, 0.2807, 0.4964], ["Ga", "4d", 0, 0.3464, 0.0093]], "relaxed_in": "r²SCAN", "before_relaxation": {"source": "a calculated one from the Alexandria database", "space_group": "Imm2", "cell": {"a": 5.073, "b": 8.804, "c": 8.787}, "sites": [["La", "2a", 0, 0, 0], ["Fe", "2b", 0, 0.5, 0.2606], ["Fe", "8e", 0.2469, 0.2497, 0.754], ["Ga", "2a", 0, 0, 0.3467], ["Ga", "2a", 0, 0, 0.664], ["Ga", "2b", 0, 0.5, 0.7367], ["Ga", "4d", 0, 0.2875, 0.497], ["Ga", "4d", 0, 0.3439, 0.0122]]}}, "values": {"formation_energy_eV_per_atom": -0.238, "energy_above_hull_meV_per_atom": 53, "cohesive_energy_eV_per_atom": 3.86, "band_gap_eV": 0.0, "states_at_fermi_level_per_eV_per_atom": 0.47, "unenhanced_sommerfeld_coefficient_mJ_per_K2_per_mol_of_atoms": 1.1, "density_g_per_cm3": 7.59, "volume_Å3_per_atom": 15.24, "magnetic_order": "ferromagnetic", "kind_of_order_is_decided_in_this_method": true, "net_moment_μB_per_formula_unit": 12.22, "dimensions_of_bonding": 3, "is_polar": true, "nearest_neighbours_Å": {"Fe–Fe": 2.53, "Fe–Ga": 2.53, "La–Ga": 2.97}, "neighbours": {"La": "10 Ga at 2.97 to 3.30 Å and 10 Fe (2 at 3.32, 4 at 3.36 and 4 at 3.39 Å)", "Fe1": "4 Fe at 2.53 Å, 6 Ga (2 at 2.59, 2 at 2.66 and 2 at 2.87 Å) and 2 La at 3.32 Å [distorted icosahedron]", "Fe2": "7 Ga at 2.53 to 2.75 Å, 3 Fe at 2.53 Å and 2 La at 3.36 and 3.39 Å [icosahedron]", "Ga1": "4 Fe at 2.67 Å, 9 Ga (5 at 2.69 to 2.87 and 4 at 3.23 Å) and 1 La at 3.04 Å", "Ga2": "6 Fe (4 at 2.65 and 2 at 2.66 Å), 7 Ga (1 at 2.87, 2 at 2.89 and 4 at 3.19 Å) and 1 La at 2.97 Å", "Ga3": "4 Fe at 2.55 Å, 6 Ga (2 at 2.69, 2 at 2.76 and 2 at 2.89 Å) and 2 La at 3.30 Å [distorted icosahedron]", "Ga4": "5 Fe (2 at 2.53, 2 at 2.61 and 1 at 2.87 Å), 5 Ga (2 at 2.77, 1 at 2.83 and 2 at 2.89 Å) and 2 La at 3.18 Å", "Ga5": "5 Fe (1 at 2.59, 2 at 2.64 and 2 at 2.75 Å), 8 Ga (4 at 2.71 to 2.77 and 4 at 3.19 to 3.23 Å) and 1 La at 3.05 Å"}, "lowest_mixture_of_other_formulas": [{"formula": "La2FeGa10", "space_group": "I4/mmm", "share_of_atoms": 0.5, "formation_energy_eV_per_atom": -0.459, "structure_is_by_analogy": true}, {"formula": "Fe3Ga", "space_group": "Pm-3m", "share_of_atoms": 0.41, "formation_energy_eV_per_atom": -0.126, "structure_is_from": "the Materials Project"}, {"formula": "Fe3Ga4", "space_group": "C2/m", "share_of_atoms": 0.09, "formation_energy_eV_per_atom": -0.113, "structure_is_from": "the Materials Project"}], "energy_above_that_mixture_meV_per_atom": 53}, "run_times": {"relaxation_and_ground_state": ["The learned potential PET-OMat, first guess at the structure, which DFT may not use (13 atoms): 10 s on 4 vCPUs (AMD EPYC).", "r²SCAN single point, 5 runs (13 atoms): from 20 s (45 k-points, spin-polarised) to 53 s (192 k-points, spin-polarised, light settings) on 4 vCPUs (AMD EPYC), summing to 3.1 min.", "r²SCAN single point, 15 runs (spin-polarised): from 11 s (13 atoms, 160 k-points, light settings) to 2.5 min (52 atoms, 160 k-points) on 16 vCPUs (AMD EPYC), summing to 9.7 min.", "r²SCAN relaxation, 5 runs (spin-polarised): from 26 s (13 atoms, 180 k-points, 6 steps) to 2.3 min (52 atoms, 60 k-points, 6 steps) on 16 vCPUs (AMD EPYC), summing to 5.4 min.", "r²SCAN single point with band energies (13 atoms, 640 k-points, bands at 228 k-points, spin-polarised): 66 s on 16 vCPUs (AMD EPYC).", "Together these used 4.5 vCPU-hours."]}}